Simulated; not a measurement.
{"formula": "Cs2UO2Cl4", "space_group": "C2/m", "property": "infrared spectrum", "method": {"name": "r²SCAN+rVV10, from the harmonic vibrations at Γ and the Born charges, with the response to a field in r²SCAN", "program": "dft", "known_error": "In our tests of r²SCAN on 200 measured infrared and Raman lines of 41 crystals, half of the frequencies were within 1.6% and nine in ten within 7%, soft ones worst, but no intensity was compared with a measurement."}, "notes": ["By symmetry, the optical modes are 7Ag + 5Bg, seen in Raman spectra alone; and 5Au + 7Bu, seen in infrared spectra alone.", "Only a few kinds of bond are examined in naming a mode's motion, so it may also stretch others.", "The lines are at their harmonic, transverse frequencies. Stability away from Γ wasn't calculated. Intensities are areas, averaged over directions and for a mole of the formula as it's written. A relative one has the largest as 100, and is null where symmetry forbids the line. Brackets give the direction of the field that is absorbed. Only the main shares of the kinetic energy are given.", "In our test on UO₂F₂, two programs' U–O stretches differed by 5 to 7%.", "The values leave out spin–orbit coupling.", "The remaining notes are on the crystal's structure and ground state.", "Where empty 5f levels set the gap, that in r²SCAN+rVV10 can be far narrower than a hybrid functional's, and we haven't tested it against measurement.", "With spin–orbit coupling a gap in r²SCAN+rVV10 is usually too narrow, so it needn't be nearer the real one than the gap without."], "structure": {"cell": {"a": 11.818, "b": 7.581, "c": 5.805, "beta": 101.41}, "sites": [["Cs", "4i", 0.3331, 0, 0.6756], ["U", "2a", 0, 0, 0], ["O", "4i", 0.1206, 0, 0.2394], ["Cl", "8j", 0.1009, 0.2543, 0.7945]], "relaxed_in": "r²SCAN+rVV10", "starting_structure": "a measured one from the Crystallography Open Database"}, "values": {"infrared_active_lines": 12, "strongest_line_cm-1": 906, "its_intensity_km_per_mol": 801, "total_intensity_km_per_mol": 1661, "highest_polar_longitudinal_frequency_cm-1": 938, "lines": [{"frequency_cm-1": 39, "symmetry": "Bg", "relative_intensity": null, "raman_active": true, "kinetic_energy": "Cs 73%, Cl 20%"}, {"frequency_cm-1": 49, "symmetry": "Ag", "relative_intensity": null, "raman_active": true, "kinetic_energy": "Cs 83%"}, {"frequency_cm-1": 54, "symmetry": "Au (∥ b)", "relative_intensity": 4, "raman_active": false, "kinetic_energy": "Cs 56%, U 28%"}, {"frequency_cm-1": 59, "symmetry": "Ag", "relative_intensity": null, "raman_active": true, "kinetic_energy": "Cs 96%"}, {"frequency_cm-1": 65, "symmetry": "Bu (⊥ b)", "relative_intensity": 2, "raman_active": false, "kinetic_energy": "Cs 49%, U 34%"}, {"frequency_cm-1": 71, "symmetry": "Bu (⊥ b)", "relative_intensity": 5, "raman_active": false, "kinetic_energy": "Cs 58%, U 33%"}, {"frequency_cm-1": 76, "symmetry": "Bg", "relative_intensity": null, "raman_active": true, "kinetic_energy": "Cl 88%"}, {"frequency_cm-1": 88, "symmetry": "Bg", "relative_intensity": null, "raman_active": true, "kinetic_energy": "Cl 69%, Cs 23%"}, {"frequency_cm-1": 99, "symmetry": "Ag", "relative_intensity": null, "raman_active": true, "kinetic_energy": "Cl 62%, O 21%, Cs 17%"}, {"frequency_cm-1": 112, "symmetry": "Bu (⊥ b)", "relative_intensity": 7, "raman_active": false, "kinetic_energy": "Cl 87%"}, {"frequency_cm-1": 113, "symmetry": "Au (∥ b)", "relative_intensity": 5, "raman_active": false, "kinetic_energy": "Cl 90%"}, {"frequency_cm-1": 117, "symmetry": "Au (∥ b)", "relative_intensity": 0, "raman_active": false, "kinetic_energy": "Cl 99%"}, {"frequency_cm-1": 118, "symmetry": "Bu (⊥ b)", "relative_intensity": 4, "raman_active": false, "kinetic_energy": "Cl 75%, U 20%"}, {"frequency_cm-1": 131, "symmetry": "Ag", "relative_intensity": null, "raman_active": true, "kinetic_energy": "Cl 95%"}, {"frequency_cm-1": 193, "symmetry": "Bg", "relative_intensity": null, "raman_active": true, "kinetic_energy": "O 77%, Cl 23%", "motion": "turns UO₂ groups"}, {"frequency_cm-1": 201, "symmetry": "Ag", "relative_intensity": null, "raman_active": true, "kinetic_energy": "O 76%, Cl 24%", "motion": "turns UO₂ groups"}, {"frequency_cm-1": 228, "symmetry": "Bg", "relative_intensity": null, "raman_active": true, "kinetic_energy": "Cl 100%", "motion": "stretches U–Cl"}, {"frequency_cm-1": 238, "symmetry": "Au (∥ b)", "relative_intensity": 2, "raman_active": false, "kinetic_energy": "O 57%, Cl 43%"}, {"frequency_cm-1": 241, "symmetry": "Bu (⊥ b)", "relative_intensity": 6, "raman_active": false, "kinetic_energy": "O 89%", "motion": "bends UO₂ groups"}, {"frequency_cm-1": 250, "symmetry": "Au (∥ b)", "relative_intensity": 40, "raman_active": false, "kinetic_energy": "Cl 38%, U 32%, O 29%", "motion": "stretches U–Cl"}, {"frequency_cm-1": 250, "symmetry": "Bu (⊥ b)", "relative_intensity": 33, "raman_active": false, "kinetic_energy": "Cl 79%, U 21%", "motion": "stretches U–Cl"}, {"frequency_cm-1": 265, "symmetry": "Ag", "relative_intensity": null, "raman_active": true, "kinetic_energy": "Cl 99%", "motion": "stretches U–Cl"}, {"frequency_cm-1": 825, "symmetry": "Ag", "relative_intensity": null, "raman_active": true, "kinetic_energy": "O 100%", "motion": "stretches U–O symmetrically"}, {"frequency_cm-1": 906, "symmetry": "Bu (⊥ b)", "relative_intensity": 100, "raman_active": false, "kinetic_energy": "O 87%", "motion": "stretches U–O antisymmetrically"}]}, "ground_state": {"method": "r²SCAN+rVV10", "program": "dft", "energy_above_hull_meV_per_atom": 0, "magnetic_order": "none"}, "notes_on_the_results": {"notes": ["The Born charges, as means over directions and each element's atoms, are 1.38 for Cs, 4.21 for U, −1.24 for O and −1.12 for Cl. A line's dipole needn't follow from the mean Born charges, since their principal values run from −2.43 to −0.63 for O and from −1.96 to −0.58 for Cl."]}, "run_times": {"this_property": ["r²SCAN+rVV10 finite-difference Γ-point phonons with their ground state (9 atoms, 60 k-points): 19 min on 16 vCPUs (AMD EPYC).", "r²SCAN DFPT permittivity and Born charges with their ground state (9 atoms, 60 k-points, 72-point k-mesh for the field's response in a reduced basis, 480-point k-mesh for the sum of the electric susceptibility): 1.9 min on 16 vCPUs (AMD EPYC).", "Together these used 5.5 vCPU-hours."]}}